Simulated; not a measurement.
{"formula": "Cr3Ni2Rh6", "space_group": "P-1", "property": "magnetic ground state among collinear orders", "method": {"name": "r²SCAN", "program": "dft", "known_error": "On metals of V to Ni other than oxides and halides in our tests, it told rightly whether a magnet has a net moment or is an antiferromagnet in 82 of 96, made strong magnets' net moments 14% too large on average, and gave moments to 13 of 22 that have no magnetic order. Its competing phases and elements may have used any of our builds. Put on one zero, their energies agreed within 0.13 meV per atom in nine of ten, but about one magnetic run in fifty ended in another state."}, "notes": ["The moments are spins alone, and a site's is that within a sphere whose radius is about 0.4 of its atom's shortest bond.", "A label such as Cr1 counts that element's sites, in the structure's order.", "r²SCAN puts the magnetic metals Cr, Fe and Co too low in energy beside many of their compounds, so one that has been made can seem unstable, most of all where that element is among its competing phases.", "Plain r²SCAN's moments in the antiferromagnetic metals that we tested were about right where the measured ones are large, but 1 to 2 μB too high where those are about 2 μB or less. Plain r²SCAN also gives moments, small or large, to many metals that have no magnetic order."], "caution": "Some of these results are doubtful; see the notes after them.", "values": {"magnetic_order": "antiferromagnetic", "kind_of_order_is_decided_in_this_method": true, "net_moment_μB_per_formula_unit": 0.0, "site_moments_μB": {"Cr1": [2.78, -2.78], "Cr2": [2.66, -2.66], "Ni": [0.5, -0.5], "Rh1": [0.16, -0.16], "Rh2": [0.04, -0.04], "Rh3": [0.15, -0.15]}, "list_of_orders": [{"order": "the ground state's order (spins opposed in all of the Cr1–Cr2 pairs at 2.73 Å, all of the Cr2–Cr2 pairs at 2.74 Å, all at 3.60 Å and all at 4.47 Å)", "energy_meV_per_magnetic_atom": -99}, {"order": "spins opposed in all of the Cr1–Cr2 pairs at 2.73 Å, none of the Cr2–Cr2 pairs at 2.74 Å, all at 3.60 Å and none at 4.47 Å", "energy_meV_per_magnetic_atom": -66}, {"order": "spins opposed in all of the Cr1–Cr2 pairs at 2.73 Å, none of the Cr2–Cr2 pairs at 2.74 Å, none at 3.60 Å and all at 4.47 Å", "energy_meV_per_magnetic_atom": -64}, {"order": "parallel spins on Cr1 and Cr2 with Ni opposed", "energy_meV_per_magnetic_atom": 0}]}, "structure": {"cell": {"a": 4.567, "b": 5.918, "c": 5.941, "alpha": 107.96, "beta": 104.74, "gamma": 97.83}, "sites": [["Cr", "1a", 0, 0, 0], ["Cr", "2i", 0.3661, 0.2669, 0.4614], ["Ni", "2i", 0.4543, 0.086, 0.8208], ["Rh", "2i", 0.0979, 0.8213, 0.366], ["Rh", "2i", 0.1893, 0.6426, 0.7297], ["Rh", "2i", 0.2723, 0.4529, 0.0879]], "relaxed_in": "r²SCAN", "starting_structure": "a calculated one from the Alexandria database"}, "ground_state": {"method": "r²SCAN", "program": "dft", "energy_above_hull_meV_per_atom": 72}, "notes_on_the_results": {"notes": ["By their coarse meshes of k-points, the list's energies can be several meV off.", "Spins are opposed in all of the Cr1–Cr2 pairs at 2.66 Å and in all of the Cr2–Cr2 pairs at 2.71 Å.", "This is the lowest state found from 19 collinear starts. The list's distances and energies, per Cr, are from rougher runs with fewer k-points, on the structure relaxed from parallel spins. With the two compared states relaxed and with the full k-points, this state lies 117 meV per Cr below the state whose large Cr spins are parallel. The list leaves out further states, from −59 up."]}}